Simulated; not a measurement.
{"formula": "Ag2ZnSiSe4", "space_group": "I-4", "property": "point defect", "of": {"defect": "P on Si's site"}, "method": {"name": "r²SCAN supercell at one k-point, searched from several starting structures in PBEsol, corrected for its size, and set against HSE06's band edges", "program": "VASP 6.6.1, with our DFT code for the band edges and the permittivity, and pydefect 0.10.1 for the correction", "known_error": "Twenty donors' levels were 0.15 eV from measured ones on average, but the seven deeper than 0.1 eV were 0.4 off and the worst 1.4; formation energies were 0.5 eV off for Schottky and Frenkel pairs, nearly all in halides, and a like calculation of neutral oxygen vacancies was 0.8 eV off."}, "notes": ["Charges from +1 to −1 were calculated, in a supercell of 48 atoms whose images lie 10.9 Å apart. There, at one mean-value k-point, away from Γ, VASP relaxed nine defect structures with PBEsol, and then, with r²SCAN, the best at each charge that the defect held. A relaxation stops, often at its first step in the second functional, once it is predicted to gain under 4 meV more in the first or 8 meV in the second, and that gain is counted. One that runs out of steps may have up to 50 meV left. The size correction (after Kumagai and Oba) uses a static permittivity of 9.5 to 10.0 by axis.", "Only the nearest neighbours are listed, so longer bonds may be left out.", "The remaining notes are on the crystal's structure and ground state.", "r²SCAN puts Cu's and Ag's filled d levels too high, so such a compound's gap is typically 0.6 to 1.1 eV too narrow, and can close."], "caution": "Some of these results are doubtful; see the notes after them.", "structure": {"cell": {"a": 5.981, "c": 10.79}, "sites": [["Ag", "2a", 0, 0, 0], ["Ag", "2c", 0, 0.5, 0.25], ["Zn", "2b", 0, 0, 0.5], ["Si", "2d", 0, 0.5, 0.75], ["Se", "8g", 0.2096, 0.2645, 0.6295]], "relaxed_in": "r²SCAN", "starting_structure": "a calculated one, made by putting other elements into a structure from the Materials Project or the Crystallography Open Database and relaxing it with the learned potential PET-OMat"}, "values": {"host_band_gap_eV": 1.97, "stable_charges": [1, 0, -1], "transition_levels": [{"charges": "+1/0", "above_valence_band_eV": 1.42, "below_conduction_band_eV": 0.56}, {"charges": "0/-1", "above_valence_band_eV": 1.66, "below_conduction_band_eV": 0.31}], "formation_energy_with_fermi_level_at_valence_band_top_eV": {"+1": -0.17, "0": 1.25, "-1": 2.9}, "formation_energy_with_fermi_level_in_mid_gap_eV": 0.81, "growth_for_these_energies": {"favours_the_defect": "most", "chemical_potentials_from_elements_at_0_K_eV": {"P": -0.03, "Si": -1.11}, "in_equilibrium_with": ["the phases into which the crystal would decompose, in its place", "solid ZnSe from the Materials Project", "solid Ag₂PSe₃ from the Materials Project"]}, "unpaired_electrons": {"+1": 0, "0": 1, "-1": 0}, "capture_of_a_carrier": {"charge_before": 0, "captures": "hole", "zero_phonon_line_eV": 1.42, "relaxation_energy_eV": 0.38, "mean_phonon_energy_meV": 21, "huang_rhys_factor": 17.8, "classical_barrier_to_nonradiative_capture_eV": 0.71, "emission_peak_if_radiative_eV": 1.04, "emission_width_at_300_K_eV": 0.34}}, "ground_state": {"method": "r²SCAN", "program": "our DFT code", "energy_above_hull_meV_per_atom": 6, "magnetic_order": "none"}, "notes_on_the_results": {"notes": ["Aligned by the mean electrostatic potential, HSE06's valence-band top lies 0.38 eV below r²SCAN's, and its conduction-band bottom 0.21 eV above r²SCAN's, whose gap is 1.38 eV with the supercell's settings. Unless it is said below, a deep level stays put while those edges move, so its depth changes by that edge's shift.", "At a charge of +1, it has 4 Se at 2.26 Å, where Si had 4 Se at 2.29 Å. At a charge of 0, with one unpaired electron and 78% of the atoms' spin on one P and four Se, it has 4 Se at 2.36 Å, where Si had 4 Se at 2.29 Å. At a charge of −1, it has 4 Se at 2.41 to 2.52 Å, where Si had 4 Se at 2.29 Å.", "These energies put the crystal 6 meV per atom above its competing phases of other formulas, which is within the functional's error, so it is taken as level with them, which narrows the chemical potentials' range or fixes them.", "At a charge of 0 the defect can capture a hole from the valence-band top, which frees 1.42 eV. The atoms then move, by 2.7 amu^½ Å in mass-weighted distance, and give 0.38 eV to phonons, so the emission peaks at 1.04 eV. Of that relaxation, 0.06 eV is the correction for the cell's size, mostly for the ions' polarisation beyond it. The motion and its forces are only those within the cell. By the forces that set off that motion, the phonons' mean energy is 21 meV, and so the Huang–Rhys factor is 18. That makes the band 0.21 eV wide at half its height in the cold, and 0.34 eV at 300 K. The two states' parabolas cross 0.71 eV up, which is the classical barrier to capture without light. Any error in HSE06's gap passes into these energies. Stiff modes rule the phonons' mean energy, so the Huang–Rhys factor is a lower bound. In our tests in GaN, this method's emission peaks were 0.15 to 0.9 eV too low.", "These further numbers aren't settled. At a charge of 0 the search for a trapped electron found one that is bound by 0.65 eV, but only 18% of it lies on its leading atom. The distortion that traps the electron costs 0.41 eV, so that its light would peak at 0.91 eV.", "With the Fermi level less than 0.17 eV above the valence-band top its energy is below zero, so it would form until it had pushed the Fermi level back."]}, "run_times": {"this_property": ["Our DFT code, r²SCAN single point (8 atoms, 4×4×4 k-mesh): 10 s on 4 vCPUs (AMD EPYC).", "Our DFT code, HSE06 single point with band energies (8 atoms, 75 k-points, bands at 2 k-points): 57 s on 16 vCPUs (AMD EPYC).", "Our DFT code, r²SCAN single point with band energies (8 atoms, 5×5×5 k-mesh, bands at 4 k-points): 11 s on 4 vCPUs (AMD EPYC).", "Our DFT code, r²SCAN DFPT Γ-point phonons, permittivity and Born charges with their ground state (8 atoms, 128 k-points, further k-points of its own for the field's response): 70 s on 16 vCPUs (AMD EPYC).", "pydefect, finite-size charge corrections, 17 runs: 2 to 3 s each on 4 vCPUs (AMD EPYC), summing to 37 s.", "Its runs, timed or not, include those on the perfect crystal, and any on an element, but not those behind its hull of competing phases."]}}